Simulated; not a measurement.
{"material": "amorphous Sb₃₄In₁₁Te₅₅", "nominal_atomic_percent": {"In": 11.0, "Sb": 34.0, "Te": 55.0}, "how_its_cells_were_made": "A learned potential (a NEP) cooled 6 melts of about 100 atoms (starting temperature 1200 K) at 0.7 to 6.3 K/ps, under 0.3 GPa, and another, PET-MAD, annealed them. VASP, in r²SCAN+rVV10 without spin, then relaxed each glass's atoms and volume at 0 K. The melts were cooled under a load, which was chosen to bring six trial glasses near their measured densities. So fast a quench leaves more disorder than a real glass has, and the composition may really crystallise or unmix.", "cells": 6, "density": {"method": "The volume that VASP's r²SCAN+rVV10 gave after the learned potential's quench.", "known_error": "It was about 4% under the measured density in 32 chalcogenide glasses and films.", "g_per_cm3": 5.9}, "thermal_conductivity": {"method": "Calculated by the harmonic theory of Allen and Feldman, in r²SCAN+rVV10 without spin, by our plane-wave PAW DFT code. That relaxed each cell's atoms again at its volume, to 0.003 eV/Å, and found its force constants by perturbation theory, at 300 eV and Γ. They were interpolated to 4×4×4 wavevectors, with the long-ranged forces of the Born charges. Those forces are left out in cells 2, 3 and 6, where the filled and empty levels at that k-point, which may be a defect's, lie within 0.5 eV, and the levels there are smeared by 0.05 eV. A mode's diffusivity sums its couplings to the others by the heat flux, and we gave that sum's delta function a Gaussian's standard deviation of 0.26 to 0.28 meV, which is four spacings of the lower half of the modes. The modes have Bose–Einstein statistics, and the structure is frozen at every temperature. Anharmonicity, the long free paths of sound waves, any electrons' heat and a film's interfaces are left out.", "known_error": "It usually reads low, and it failed its check on changes. For about 35 chalcogenide glasses and films at room temperature, it gave a median of about 0.75 of the measured value, and 0.6 to 1.15 for eight in ten. Most bulk selenides read about 0.7, as did Ge₂Sb₂Te₅, the best-measured film, while one laboratory's films and two Te-rich glasses mostly read high. It followed the changes among bulk Ge–Ga–Se glasses, but among like tellurides it did worse than assuming none. Other temperatures are unchecked, and many such glasses soften or crystallise below 600 K.", "numerical_tests": "In tests on about ten chalcogenide cells, another k-point moved the value at 300 K by up to 4%, and the recommended 500 eV by about 1% at most. Leaving out the Born charges' forces lowered it by 2 to 6%. VASP's force constants, with our own sum, gave 7% more in one cell. Twice the atoms moved GeSe₂'s by −1 ± 3%.", "cautions": ["Some of these results are doubtful; see the notes after them."], "at_300_k_w_per_m_k": 0.159, "its_standard_error_over_the_cells": 0.004, "by_cell_at_300_k_w_per_m_k": {"1": 0.163, "2": 0.15, "3": 0.174, "4": 0.151, "5": 0.151, "6": 0.165}, "thermal_diffusivity_at_300_k_mm2_per_s": 0.137, "by_temperature_w_per_m_k": {"100 K": 0.149, "150 K": 0.155, "200 K": 0.157, "250 K": 0.158, "300 K": 0.159, "400 K": 0.16, "500 K": 0.16, "600 K": 0.16}, "notes_on_the_results": {"cautions": ["In cells 2, 3 and 6, some interpolated modes away from Γ are imaginary, and are left out.", "In cell 3, halving or doubling the Gaussian changes the value at 300 K by 21%.", "In cell 3, halving or doubling the Gaussian changes the value at 100 K by 22%."]}}, "minimum_thermal_conductivity": {"method": "Cahill and Pohl's formula, for comparison, with the speeds of sound from Voigt's averages of VASP's r²SCAN+rVV10 elastic constants. For those a learned potential proposed how the ions follow a strain.", "known_error": "It reads high. For about 35 chalcogenides, the value at 300 K was a median 1.3 times the measured one, and 1.1 to 2.1 for eight in ten. Such cells' Young's moduli average about 14% under the measured ones, so the speeds are probably a little low.", "longitudinal_and_transverse_speeds_km_per_s": [2.29, 1.2], "at_300_k_w_per_m_k": 0.24, "at_high_temperature_w_per_m_k": 0.24}, "thermodynamics": {"method": "Our harmonic sums over the same r²SCAN+rVV10 modes of our DFT code, at constant volume.", "known_error": "They weren't checked against measurements. They leave out anharmonicity, expansion, the glass transition and the configurational entropy.", "heat_capacity_j_per_g_k": {"100 K": 0.169, "150 K": 0.185, "200 K": 0.192, "250 K": 0.195, "300 K": 0.197, "400 K": 0.198, "500 K": 0.199, "600 K": 0.2}, "vibrational_entropy_at_300_k_j_per_k_and_mole_of_atoms": 50.0, "zero_point_energy_mev_per_atom": 17.1}, "vibrations": {"method": "Our sums over the same harmonic r²SCAN+rVV10 modes and Allen–Feldman diffusivities of our DFT code, with the cells pooled. A participation ratio is 1 where all atoms share a mode's energy equally.", "known_error": "They weren't checked against measurements. In four cells of various glasses, VASP's wavenumbers agreed within about 5 cm⁻¹ (root mean square). So small a cell describes the lowest band poorly, and overstates a localised mode's participation ratio.", "columns": ["per cent of the modes", "their mean diffusivity in mm²/s", "per cent of the conductivity at 300 K", "their mean participation ratio at Γ", "per cent of the infrared intensity at Γ, by the Born charges of cells 1, 4 and 5"], "by_wavenumber_per_cm": {"0 to 20": [3.5, 0.538, 13.9, 0.37, 1.5], "20 to 40": [13.0, 0.269, 26.0, 0.52, 5.7], "40 to 60": [17.2, 0.191, 24.3, 0.51, 8.9], "60 to 80": [14.6, 0.142, 15.3, 0.44, 12.7], "80 to 100": [9.3, 0.087, 5.9, 0.28, 17.4], "100 to 120": [8.5, 0.067, 4.1, 0.22, 14.8], "120 to 140": [9.9, 0.056, 4.0, 0.25, 18.5], "140 to 160": [13.7, 0.049, 4.8, 0.27, 13.2], "160 to 180": [9.4, 0.026, 1.7, 0.16, 6.6], "180 to 200": [1.0, 0.004, 0.0, 0.04, 0.8]}}, "dielectric_response": {"method": "Perturbation theory in r²SCAN+rVV10 by our DFT code, on one shifted k-point, with the ions' part from the harmonic modes at Γ. One soft mode can dominate that part in a cell, so these are medians over cells 1, 4 and 5.", "known_error": "These weren't checked against measurements, and defect levels in a quenched cell's gap can inflate them. In 99 chalcogenide cells the electronic constant was a median 6% above that of a method in VASP, and the static one 9%. In cells 1, 4 and 5, the program warned that the k-points may be too few for this response.", "electronic_dielectric_constant": 19.5, "static_dielectric_constant": 49.2, "mean_born_charges_e": {"In": 3.07, "Sb": 2.61, "Te": -2.25}}, "notes_on_the_results": {"remarks": ["5 of the 6 melts showed Bragg peaks at first, and ended amorphous only when cooled again, faster."]}, "run_times": ["r²SCAN+rVV10 relaxation, perturbation theory with a field and Allen–Feldman sums in our DFT code, 3 runs (98 to 102 atoms): 2,824 to 3,441 s each on 16 vCPUs (AMD EPYC).", "r²SCAN+rVV10 relaxation, perturbation theory and Allen–Feldman sums in our DFT code, 3 runs (98 to 102 atoms): 2,611 to 4,176 s each on 16 vCPUs (AMD EPYC)."]}